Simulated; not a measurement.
{"formula": "NdNi2Bi2", "space_group": "P4/nmm", "property": "plasma frequency and Fermi velocity", "method": {"name": "r²SCAN", "program": "Our DFT code and BoltzTraP2 26.3.1", "known_error": "In our tests on 28 metals, its plasma frequencies missed the measured ones by 13% in the median and were mostly too high, most of all in the magnets Fe and FeSn, at 1.7 and 2.6 times the measured."}, "notes": ["BoltzTraP2 interpolated the bands from 1560 irreducible k-points. The sums over the Fermi surface are at 300 K, without spin–orbit coupling. The plasma frequency is Drude's, unscreened. All electrons are taken to have one mean free path λ, which isn't calculated. Correlations that make electrons heavier are left out.", "The remaining notes are on the crystal's structure and ground state.", "Nd is calculated as trivalent, with its 4f electrons held in the core, so their moment and levels are left out. Its PAW file is pslibrary's, regenerated with an added f projector that was set by agreement with VASP.", "The ground state's values with spin–orbit coupling are our DFT code's without it, plus the changes that VASP finds in r²SCAN, since our DFT code can't add it with our PAW files that hold 4f electrons in the core."], "structure": {"origin_choice": 2, "cell": {"a": 4.617, "c": 10.128}, "sites": [["Nd", "2c", 0.25, 0.25, 0.2302], ["Ni", "2a", 0.75, 0.25, 0], ["Ni", "2c", 0.25, 0.25, 0.6244], ["Bi", "2b", 0.75, 0.25, 0.5], ["Bi", "2c", 0.25, 0.25, 0.8752]], "relaxed_in": "r²SCAN", "starting_structure": "a calculated one from the Materials Project"}, "values": {"plasma_frequency_eV": 3.7, "rms_fermi_velocity_1e5_m_per_s": 5.34, "resistivity_times_mean_free_path_1e-16_ohm_m2": 20.4, "lowest_plasma_frequency_eV": 3.07, "highest_plasma_frequency_eV": 3.98, "resistivity_times_mean_free_path_along_best_axis_1e-16_ohm_m2": 17.5, "resistivity_times_mean_free_path_along_worst_axis_1e-16_ohm_m2": 30.4}, "ground_state": {"method": "r²SCAN", "program": "our DFT code", "energy_above_hull_meV_per_atom": 127, "magnetic_order_without_4f_moments": "none"}, "notes_on_the_results": {"notes": ["The plasma frequency is 3.98 eV in the ab plane and 3.07 along c, with a root mean square of 3.70. On their own k-mesh, these sums have 0.40 states per eV and atom at the Fermi level.", "The resistivity times λ is 17.5 × 10⁻¹⁶ Ω m² in the ab plane and 30.4 along c, with a harmonic mean of 20.4."]}, "run_times": {"this_property": ["Our DFT code, r²SCAN single point with band energies (10 atoms, 196 k-points, bands at 50 k-points): 19 s on 4 vCPUs (AMD EPYC).", "Our DFT code, r²SCAN single point with band energies, 9 runs (10 atoms, 196 k-points): from 12 s (bands at 105 k-points) to 52 s (bands at 320 k-points) on 16 vCPUs (AMD EPYC), summing to 4.0 min.", "BoltzTraP2, band interpolation and Boltzmann transport, 5 runs (10 atoms, 7 bands): from 6 s (50 irreducible k-points) to 27 s (1,560 irreducible k-points) on 4 vCPUs (AMD EPYC), summing to 55 s.", "Together these used 69 vCPU-minutes."]}}